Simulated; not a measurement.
{"formula": "BaVO2(SeO3)F", "space_group": "Pbca", "property": "refractive index and optical absorption", "method": {"name": "r²SCAN by independent particles, moved to HSE06's gap, without excitons, local fields, phonons or spin–orbit coupling", "program": "dft", "known_error": "In our tests on 54 crystals with direct gaps over 1.2 eV, it missed the refractive index measured below the gap by 3% on average, while Abbe numbers were about a quarter too high, and absorption near the edge was often only half the measured."}, "notes": ["The onsets share the error of HSE06's gap. In our tests on 35 oxides of early transition metals to which it gave over 4 eV, HSE06's gap was always wider than the measured one, mostly an edge of absorption, by 1.0 eV on average.", "The remaining notes are on the crystal's structure and ground state.", "In our tests on thirteen oxides of pentavalent V, the gap in r²SCAN was from 13% narrower than the measured one to 30% wider, and more often wider."], "structure": {"cell": {"a": 8.394, "b": 13.133, "c": 10.134}, "sites": [["Ba", "8c", 0.1344, 0.187, 0.2324], ["V", "8c", 0.074, 0.5961, 0.9482], ["Se", "8c", 0.1748, 0.5805, 0.544], ["O", "8c", 0.0385, 0.0152, 0.3764], ["O", "8c", 0.129, 0.6026, 0.3878], ["O", "8c", 0.1451, 0.1467, 0.559], ["O", "8c", 0.1484, 0.6694, 0.8339], ["O", "8c", 0.2365, 0.046, 0.042], ["F", "8c", 0.0938, 0.7028, 0.0914]], "relaxed_in": "r²SCAN", "starting_structure": "a measured one from the Crystallography Open Database"}, "values": {"refractive_index_at_long_wavelengths": 1.89, "electronic_permittivity": 3.59, "refractive_index_at_589_nm": 1.94, "refractive_index_at_589_nm_by_polarisation": {"along a": 1.9, "along b": 2.05, "along c": 1.87}, "birefringence_at_long_wavelengths": 0.16, "birefringence_at_589_nm": 0.183, "abbe_number": 26, "onset_of_direct_absorption_at_1_per_μm_eV": 4.6, "onset_above_band_gap_eV": 0.03, "onset_of_direct_absorption_at_10_per_μm_eV": 4.72, "direct_absorption_at_589_nm_per_μm": 0, "efficiency_of_an_ideal_solar_cell_0.5_μm_thick_by_direct_absorption_percent": 0.0}, "ground_state": {"method": "r²SCAN", "program": "dft", "energy_above_hull_meV_per_atom": 0, "magnetic_order": "none"}, "notes_on_the_results": {"notes": ["Every transition is moved up by 1.24 eV, which makes the least direct gap 4.58 eV, as in HSE06. That is also its band gap, to within 0.02 eV.", "The transition across r²SCAN's least direct gap, at Γ, is weak: its Kane energy 2|p|²/m is 0.09 eV, as a mean over polarisations (0.04 along a, 0.22 along b and 0.02 along c). That is summed over the 6 transitions within about 0.03 eV of the lowest. The first transition at that point whose mean Kane energy is 1 eV or more lies 0.28 eV higher.", "The polarisations' onsets lie close together: their spread, from where one reaches 1 per μm to where all do, is 0.07 eV.", "Up to 12 eV, the mean ε₂, smoothed by 0.1 eV, has 9 peaks, of which the lowest in energy and the most prominent are 2.4 at 4.8 eV, 3.5 at 5.2 eV, 3.8 at 6.9 eV and 3.9 at 9.5 eV."]}, "run_times": {"this_property": ["HSE06 single point with band energies (72 atoms, 4 k-points, bands at 6 k-points): 64 s on 32 vCPUs (AMD EPYC).", "r²SCAN single point with independent-particle optics (72 atoms, 24 k-points, 613 bands, k·p interpolation between the k-points): 2.9 min on 16 vCPUs (AMD EPYC).", "r²SCAN single point with independent-particle optics (72 atoms, 24 k-points, 1 k-point for the optics, 196 empty bands): 85 s on 16 vCPUs (AMD EPYC).", "Together these used 1.7 vCPU-hours."]}}